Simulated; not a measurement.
{"formula": "Na4FeO3", "space_group": "Cc", "property": "lattice thermal conductivity", "of": {"temperature_K": 300}, "method": {"name": "the phonons' Boltzmann equation with three-phonon, four-phonon and isotope scattering but none by spins, and wave-like tunnelling between branches, on forces from r²SCAN+U", "program": "The DFT code, phono3py 4.13 and FourPhonon 1.3, with our own scripts for the force constants", "known_error": "In our test of r²SCAN near 300 K on 44 crystals that are bonded in three dimensions, it lay typically 13% above single crystals' measured values and 50% above polycrystals', and one in ten was off by a factor of 2. None of those was a metal or a magnet, or held hydrogen."}, "notes": ["The crystal is taken as perfectly ordered, and any mixing of its elements on one kind of site, as in a solid solution, would usually lower the conductivity, and greatly if their masses differ widely.", "The conductivity is a mean over directions, for the perfect lattice as it is at 0 K, whether or not that survives to this temperature.", "The force constants were fitted to the forces in 70 randomly displaced supercells, with Born charges found by perturbation theory with PBEsol+U, on the crystal as relaxed in that, with a U of 3.5 eV on Fe.", "The strongest bonds set the cubic forces' share, which says little of a loosely held atom.", "The carriers' medians are weighted by the heat that each mode carries, and that of the free path needn't be the product of the other two. These medians follow whichever modes still carry the heat, so more scattering can raise them.", "Branches are counted from the lowest at each wavevector.", "The phonons' mesh has 450 wavevectors, and a listed mode's share of the heat is that of all its equivalent wavevectors together. The modes nearest Γ also stand for the longer waves that the mesh misses, so their shares, and those of the lowest frequencies, depend on the mesh. The four-phonon rates are sampled at random, so the lifetime and share of a mode that is scattered mostly that way can be far off.", "Tunnelling between branches is in the conductivity, and is left out of the shares of the heat and of the medians.", "An element's sites are numbered in the order in which the structure lists them.", "The heat capacity and the diffusivity too are the vibrations' alone.", "Wavevectors q are in the reciprocal axes of the conventional cell.", "The remaining notes are on the crystal's structure and ground state.", "In our tests on oxides, the gap in r²SCAN with a U missed measured ones by 0.5 eV on average, and was about as often too wide as too narrow.", "r²SCAN+U can choose the wrong magnetic order, or give one to a crystal that really has none."], "caution": "The crystal's structure or ground state is in some doubt; see the notes after the results.", "values": {"conductivity_W_per_m_K": 1.9, "conductivity_by_axis_W_per_m_K": {"a": 1.8, "b": 1.9, "c": 1.8}, "principal_conductivities_W_per_m_K": [1.7, 1.9, 1.9], "isotopically_pure_conductivity_W_per_m_K": 1.9, "conductivity_in_100_nm_grains_W_per_m_K": 1.6, "conductivity_by_axis_within_one_100_nm_grain_W_per_m_K": {"a": 1.5, "b": 1.7, "c": 1.6}, "frequency_below_which_heat_is_carried_in_100_nm_grains_cm-1": {"50%": 64, "90%": 213}, "percent_of_heat_by_the_lowest_three_branches_in_100_nm_grains": 63, "lattice_thermal_diffusivity_mm2_per_s": 0.77, "isochoric_heat_capacity_MJ_per_m3_K": 2.42, "heat_carriers": {"median_free_path_nm": 8.9, "median_speed_km_per_s": 2.5, "median_lifetime_ps": 3.2, "percent_of_heat_capacity_that_carries_half_the_heat": 0.84}, "frequency_below_which_heat_is_carried_cm-1": {"50%": 55, "90%": 196}, "percent_of_heat_by_frequency_cm-1": {"0 to 50": 44, "50 to 100": 31, "100 to 150": 10, "150 to 200": 6, "200 to 250": 4, "250 to 300": 2, "over 300": 3}, "percent_of_heat_by_branch": {"1": 24, "2": 23, "3": 21, "4": 4, "5": 3, "6": 2, "7 to 48": 22}, "modes_that_carry_the_most_heat": [{"branch": 1, "at": "q = (1/5, 0, 0)", "equivalent_wavevectors": 2, "frequency_cm-1": 16, "speed_km_per_s": 2.4, "lifetime_ps": 62, "percent_of_heat": 3.4}, {"branch": 3, "at": "q = (0, 0, 1/5)", "equivalent_wavevectors": 2, "frequency_cm-1": 46, "speed_km_per_s": 5.0, "lifetime_ps": 9.9, "percent_of_heat": 2.9}, {"branch": 3, "at": "q = (1/5, 0, 0)", "equivalent_wavevectors": 2, "frequency_cm-1": 40, "speed_km_per_s": 5.9, "lifetime_ps": 8.2, "percent_of_heat": 2.6}, {"branch": 3, "at": "q = (1/5, 0, −1/5)", "equivalent_wavevectors": 2, "frequency_cm-1": 45, "speed_km_per_s": 5.0, "lifetime_ps": 8.5, "percent_of_heat": 2.6}, {"branch": 2, "at": "q = (0, 1/9, 0)", "equivalent_wavevectors": 2, "frequency_cm-1": 21, "speed_km_per_s": 3.1, "lifetime_ps": 27, "percent_of_heat": 2.4}, {"branch": 1, "at": "q = (1/5, 1/9, −1/5)", "equivalent_wavevectors": 4, "frequency_cm-1": 29, "speed_km_per_s": 2.7, "lifetime_ps": 16, "percent_of_heat": 2.2}, {"branch": 3, "at": "q = (0, 1/9, 0)", "equivalent_wavevectors": 2, "frequency_cm-1": 37, "speed_km_per_s": 5.7, "lifetime_ps": 7.4, "percent_of_heat": 2.2}, {"branch": 3, "at": "q = (1/5, 1/9, 0)", "equivalent_wavevectors": 4, "frequency_cm-1": 53, "speed_km_per_s": 5.3, "lifetime_ps": 4.2, "percent_of_heat": 2.0}], "heat_capacity_weighted_anharmonic_linewidth_percent_of_frequency": 3.5, "cubic_forces_at_classical_thermal_displacements_percent_of_harmonic": 25, "four_phonon_percent_of_heat_carrying_phonons_scattering": 15, "tunnelling_percent_of_conductivity": 26}, "structure": {"cell": {"a": 10.924, "b": 5.774, "c": 8.154, "beta": 113.62}, "sites": [["Na", "4a", 0, 0.1558, 0], ["Na", "4a", 0.0754, 0.2884, 0.6844], ["Na", "4a", 0.174, 0.1604, 0.4002], ["Na", "4a", 0.2698, 0.3377, 0.086], ["Fe", "4a", 0.4032, 0.148, 0.7851], ["O", "4a", 0.0673, 0.4989, 0.9254], ["O", "4a", 0.2331, 0.0105, 0.6881], ["O", "4a", 0.4468, 0.4499, 0.7367]], "relaxed_in": "r²SCAN+U (U = 2.5 eV on Fe)", "starting_structure": "a calculated one from the Materials Project"}, "ground_state": {"method": "r²SCAN+U", "program": "dft", "energy_above_hull_meV_per_atom": 0, "magnetic_order": "antiferromagnetic"}, "notes_on_the_results": {"notes": ["The direction of the lowest principal value lies 31° from a.", "The forces are those of the antiferromagnetic state that was calculated, at 0 K. Its spins or orbitals then have less symmetry than the crystal, so the fit averages the force constants over their domains, and misses the harmonic forces by 0.4%. Heat that the spins carry is left out, and so is their scattering of phonons. That scattering would lower the lattice's part, above all where the spins are disordered. In our test at 300 K, MnF₂, MnO and MnTe, and NiO and Fe₂O₃ with a U, came out at 0.7 to 1.4 times their measured conductivities, but Cr₂O₃ at 3.4 times.", "The conductivity would be 15% higher without four-phonon scattering, and unchanged in the relaxation-time approximation.", "Our own correction for the longest sound waves, which phono3py's mesh samples poorly, gives 11% of the conductivity.", "The grains' walls are taken to scatter every phonon. The conductivity in grains includes 0.49 W/(m K) of tunnelling, which was calculated again with the walls' scattering added to the modes' widths. The values by axis within one grain include tunnelling.", "Tunnelling isn't calculated again for the mean values without four-phonon scattering and with one isotope of each element, but is held at 0.48 W/(m K).", "By the fitted force constants, the lowest optical mode at Γ is 67 cm⁻¹, with 92% of its kinetic energy on Na (53% on Na4 and 21% on Na1); and the lowest mode of the waves that double the cell, at q = (0, 0, 1/2), is 58 cm⁻¹, with 54% of its kinetic energy on Na (16% on Na4 and 15% on Na1), 25% on Fe and 21% on O. A mode can be low because its atoms are heavy, so these shares needn't show which atom is held most loosely.", "A separate calculation of its harmonic spectrum, by frozen waves, found no imaginary mode at its own wavevectors.", "The remaining notes are on the crystal's structure and ground state.", "The lowest calculated mixture of competing phases rests on the fitted energy of Fe, with which that metal's compounds are usually off by 0.1 eV for each of its atoms, and seldom by over 0.3. Alloys and other metal-rich compounds of Fe are left out in r²SCAN+U, and one of them might lower the mixture."]}, "run_times": {"this_property": ["Drawing of randomly displaced supercells: 3 s on 4 vCPUs (AMD EPYC).", "r²SCAN+U single point, 74 runs (spin-polarised): from 27 s (96 atoms, 4 k-points) to 3.3 min (160 atoms, 2×2×2 k-mesh) on 16 vCPUs (AMD EPYC), summing to 1.9 h.", "PBEsol+U single point, 3 runs (32 atoms, spin-polarised): from 12 s (24 k-points) to 37 s (90 k-points) on 16 vCPUs (AMD EPYC), summing to 69 s.", "PBEsol+U search for the lowest filling of the orbitals (32 atoms, 6 k-points, spin-polarised, light settings): 29 s on 4 vCPUs (AMD EPYC).", "PBEsol+U relaxation (32 atoms, 24 k-points, spin-polarised, 5 steps): 26 s on 16 vCPUs (AMD EPYC).", "PBEsol+U single point with band energies, 2 runs (32 atoms, 90 k-points, spin-polarised): 44 s (bands at 33 k-points) and 62 s (bands at 91 k-points) on 16 vCPUs (AMD EPYC).", "PBEsol+U DFPT permittivity and Born charges with their ground state (32 atoms, 60 k-points, further k-points of its own for the field's response, spin-polarised): 2.9 min on 16 vCPUs (AMD EPYC).", "phono3py and FourPhonon, phonon Boltzmann transport with three-phonon scattering and randomly sampled four-phonon processes, after a fit of force constants to given forces (16 atoms, 450 three-phonon q-points): 7.7 min on 16 vCPUs (AMD EPYC).", "Together these used 34 vCPU-hours."]}}